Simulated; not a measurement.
{"material": "amorphous Zr₅₂Hf₂₇Sr₂₁ oxynitride with 16% N", "family": "amorphous high-κ oxides", "design": {"base": "Zr", "second": "Sr", "second_percent": 21, "third": "Hf", "third_percent": 27, "fourth": null, "fourth_percent": 0, "nitrogen": 16}, "nominal_atomic_percent": {"Hf": 10.16, "N": 9.98, "O": 52.39, "Sr": 7.9, "Zr": 19.57}, "method": "The learned potential PET-MAD-S 1.6 cooled 6 melts of about 100 atoms (starting temperature 4300 to 4500 K) at 95 to 98 K/ps, with its pressure corrected to DFT's, to 45% of their starting temperature, and then to 300 K in a few ps. r²SCAN+rVV10 then relaxed each glass's atoms and volume at 0 K. Springs kept the hot anions from pairing. So fast a quench leaves more disorder than a real glass has, and the composition may really crystallise or unmix. VASP then calculated the cells in r²SCAN+rVV10 at one k-point, without spin. A cell counts as relaxed if no force is over 0.15 eV/Å. A learned potential proposes how the ions follow a strain or a field, and directions in which it slides are pinned. That can leave one cell's modulus a fifth too high. The moduli are Voigt's averages, an upper bound. Neighbours are counted within 1.32 times the cation's usual distance to its three nearest anions, and their means are over the cations. The mean bond length averages each kind of bond's median. The formation energy is from the elements' crystals and molecules, whose runs had their own cutoff and k-meshes, with no correction. The electrons' responses are plain r²SCAN's. The spectrum is of independent electrons on a finer mesh, with the empty bands raised by HSE06's shift. Tauc's line is fitted where α is 30,000 to 200,000 per cm, and no gap is given where it ends well below the cells' lowest transitions. The index is at 633 nm, from ε∞ in a finite field, with that spectrum's dispersion.", "check_against_measurements": {"summary": "Against measurements on dense films and bulk glasses of oxides and oxynitrides, this method's mean error, and its root-mean-square error in a change, were: density 1% low and 5% (45 cases); Young's modulus 18% low and 21% (29 cases); index 1% high and 3% (34 cases); dielectric constant κ 3% low and 37% (76 cases); Tauc gap 13% low and 23% (31 cases, and 1 with no value). Over amorphous materials of all sorts, they were 1% high and 2% for 50 bond lengths, and 1% high and 13% for 53 coordination numbers. No formation energy or thermal conductivity was compared.", "properties": {"density": {"bar": "met", "least_change_taken_as_resolved": "12%"}, "Young's modulus": {"bar": "missed, with an error in a change of 21% (23% among films), against a bar of 11% and 64% for predicting no change", "least_change_taken_as_resolved": "26%"}, "refractive index": {"bar": "missed, with an error in a change of 4.1% among films, against a bar of 3.5% and 19% for predicting no change", "least_change_taken_as_resolved": "7%"}, "dielectric constant κ": {"bar": "missed, with an error in a change of 37% (45% among films), against a bar of 15% and 90% for predicting no change", "least_change_taken_as_resolved": "57%"}, "Tauc gap": {"bar": "missed, with an error in a change of 23%, against a bar of 9% and 39% for predicting no change", "least_change_taken_as_resolved": "26%"}, "mean bond length": {"bar": "missed, with an error in a change of 2.7% among films, against a bar of 2% and 22% for predicting no change", "least_change_taken_as_resolved": "4%"}, "mean coordination number": {"bar": "missed, with an error in a change of 13% (15% among films), against a bar of 10% and 69% for predicting no change", "least_change_taken_as_resolved": "17%"}}}, "known_limit": "In the comparison with measurements, five of nine films with much La or Zr had a calculated κ of 1.6 to 1.8 times the measured one, though two of LaLuO₃ had a third too little. So a rise in κ that comes from adding either may not be real.", "density_g_per_cm3": {"mean": 6.257, "standard_error": 0.043, "cells": 6}, "youngs_modulus_gpa": {"mean": 122.385, "standard_error": 5.576, "cells": 6}, "refractive_index": {"mean": 2.168, "standard_error": 0.008, "cells": 4}, "static_dielectric_constant": {"mean": 19.868, "standard_error": 0.751, "cells": 4}, "tauc_gap_ev": {"mean": 3.979, "standard_error": 0.048, "cells": 4}, "mean_coordination": {"mean": 6.26, "standard_error": 0.059, "cells": 6}, "mean_bond_length_angstrom": {"mean": 2.245, "standard_error": 0.004, "cells": 6}, "formation_energy_ev_per_atom": {"mean": -3.271, "standard_error": 0.008, "cells": 6}, "reuss_lower_bound_on_youngs_modulus_gpa": 111.368, "neighbours": {"Hf": {"N": {"number": 1.131, "median_distance_angstrom": 2.106}, "O": {"number": 4.738, "median_distance_angstrom": 2.1}}, "N": {"Hf": {"number": 1.15, "median_distance_angstrom": 2.106}, "Sr": {"number": 0.65, "median_distance_angstrom": 2.729}, "Zr": {"number": 2.3, "median_distance_angstrom": 2.147}}, "O": {"Hf": {"number": 0.915, "median_distance_angstrom": 2.1}, "Sr": {"number": 0.987, "median_distance_angstrom": 2.593}, "Zr": {"number": 1.816, "median_distance_angstrom": 2.135}}, "Sr": {"N": {"number": 0.812, "median_distance_angstrom": 2.729}, "O": {"number": 6.5, "median_distance_angstrom": 2.593}}, "Zr": {"N": {"number": 1.169, "median_distance_angstrom": 2.147}, "O": {"number": 4.864, "median_distance_angstrom": 2.135}}}, "spectrum": {"note": "Near and below the gap it includes the defect states that so fast a quench leaves.", "photon_energy_ev": [3.0, 3.5, 4.0, 4.5, 5.0, 5.5, 6.0, 6.5, 7.0], "epsilon_2": [0.0, 0.0, 0.044, 0.449, 1.522, 2.48, 3.23, 4.089, 4.897]}, "notes_on_the_results": {"remarks": ["HSE06's highest filled and lowest empty levels at Γ, which may be a defect's, lie 4.00, 3.83, 3.89, 4.14 eV apart in the cells. It puts the six levels on each side of the gap 0.90 eV further apart, on average, than r²SCAN does.", "Tauc's line is fitted to the cells' mean r²SCAN spectrum of independent electrons, raised by that much, where α is 30,000 to 200,000 cm⁻¹. α first reaches 10,000 cm⁻¹ at 4.20 eV and 100,000 cm⁻¹ at 4.85 eV.", "The cells' own indices are 2.185, 2.154, 2.180, 2.153, and those cells' mean density is 6.289 g/cm³."]}, "run_times": ["melt and quench on the learned potential PET-MAD-S 1.6 (with VASP's single points, to correct its pressure), 6 runs (98 to 101 atoms): 4,992 to 8,583 s each on 4 vCPUs (AMD EPYC).", "r²SCAN+rVV10 relaxation in VASP, 6 runs (98 to 101 atoms): 313 to 999 s each on 16 vCPUs (AMD EPYC, Intel Xeon).", "r²SCAN response to a field in VASP, 4 runs (98 to 101 atoms): 2,178 to 3,670 s each on 16 vCPUs (AMD EPYC).", "r²SCAN+rVV10 force constants in VASP, 4 runs (98 to 101 atoms): 553 to 1,281 s each on 16 vCPUs (AMD EPYC, Intel Xeon).", "r²SCAN+rVV10 elastic constants in VASP, 6 runs (98 to 101 atoms): 1,154 to 1,840 s each on 16 vCPUs (AMD EPYC).", "HSE06 levels in VASP, 4 runs (98 to 101 atoms): 305 to 431 s each on 16 vCPUs (AMD EPYC, Intel Xeon).", "r²SCAN optical spectrum in VASP, 4 runs (98 to 101 atoms): 641 to 1,340 s each on 16 vCPUs (AMD EPYC, Intel Xeon)."]}